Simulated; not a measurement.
{"material": "bilayer SnPO₃F", "family": "bilayers of layered halides, oxides and other crystals", "design": {"layer": "SnPO3F"}, "joint": "bilayer SnPO₃F", "method": "Two layers in vacuum, at 0 K, with their atoms and lattice relaxed in r²SCAN+rVV10 (PAW, 500 eV, and 700 eV for the lattice). They are also pressed up to 1.2 Å closer and relaxed again, and the lower minimum is kept. Stiffnesses are those between the layers' centres of mass, with each plane of atoms free to move as a whole, and that for shear is the mean of two directions. The parted layers keep the joint's lattice. Where a crystal has two unlike gaps that alternate, only one is calculated. Band gaps are found on a k-mesh, where any spin–orbit shift is r²SCAN's, and any shift to HSE06 is interpolated from a mesh that may be coarser. Energies and forces have no spin–orbit coupling or dipole correction. No other stacking, magnetic order or charge-density wave is sought.", "check_against_measurements": {"summary": "The gap was compared with those of 43 bulk crystals (Crystallography Open Database), 36 of them with halogens outermost. On the 40 that gave a value it was 0.02 Å too wide on average, and 0.11 Å off in a change between two of them, against 1.0 Å for predicting none. Only three had gaps under 2 Å, which came out about 0.16 Å too narrow, and without them the error is 0.09 Å against 0.46. All but one had at most 8 atoms in a layer's cell, as only half of the list does. The comparison leaves out hydroxides, which are unchecked, and five layers with pnictogens outermost that had been compared earlier, one of which was 1.1 Å wider than its bulk crystal. The stiffnesses were compared with 13 crystals' each, nearly all from a bulk crystal's elastic constants or vibrations, which needn't be a bilayer's. A change in the shear stiffness was off by a factor of 2.3, against 2.7 for predicting none, and one in the normal stiffness by a factor of 2.6, which is no better than predicting none. Without that same pnictogen the factors are 1.5 and 1.9. The work of separation is unchecked.", "properties": {"gap between the layers": {"bar": "met", "least_change_taken_as_resolved": "0.35 Å"}}, "failed": {"normal stiffness": "an error in a change of 0.96 in the logarithm, against a bar of 0.25 and 0.88 for predicting no change"}}, "start": "The layers began as they lie in a library's structure of the crystal, in space group 14, which a learned potential had relaxed. Their gap began at 1.85 Å. Once relaxed, they were pressed 1.2 Å closer and relaxed again, which led to the same energy, within 0.002 J/m².", "spins": "The calculation has no spin polarisation.", "k_mesh": [14, 9], "values": {"normal_stiffness_GPa_per_nm": 65.7, "breathing_mode_per_cm": 38.2, "breathing_mode_share_of_rigid_motion": 0.83, "shear_stiffness_GPa_per_nm": 43.8, "shear_modes_per_cm": [27.3, 30.9], "gap_between_outermost_nuclei_angstrom": 1.763, "nearest_atoms": "F–F", "nearest_distance_angstrom": 2.62, "work_of_separation_J_per_m2": 0.314, "rigid_pull_angstrom_and_J_per_m2": [[-0.3605, 0.0802], [-0.1805, 0.0166], [-0.0005, 0.0], [0.1795, 0.0112], [0.3595, 0.0373], [0.5395, 0.0702], [0.7195, 0.1047], [0.8995, 0.1378], [1.0795, 0.1678]], "one_layer_as_it_lies_in_the_joint": {"method": "HSE06 plus r²SCAN's spin–orbit shift", "band_gap_eV": 5.06}, "bilayer": {"method": "HSE06 plus r²SCAN's spin–orbit shift", "band_gap_eV": 4.75}}, "structure_before_relaxing": {"lattice_angstrom": [[4.7926, 0.0, 0.0], [-3.6545, 6.302, 0.0], [0.0, 0.0, 25.92]], "symbols": ["Sn", "O", "O", "O", "P", "P", "F", "O", "O", "F", "O", "Sn", "Sn", "O", "O", "O", "P", "P", "F", "O", "O", "O", "F", "Sn"], "positions_angstrom": [[0.745, 4.958, 11.238], [1.853, 5.048, 9.368], [3.264, 0.344, 10.417], [1.143, 0.132, 11.873], [-2.194, 4.186, 8.357], [2.029, 1.035, 11.006], [-1.62, 5.257, 7.327], [1.712, 3.283, 7.49], [-0.959, 3.495, 8.946], [2.603, 2.106, 12.037], [1.284, 1.897, 9.996], [0.176, 1.807, 8.126], [0.393, 1.344, 14.682], [-0.005, 6.17, 14.047], [-0.715, 1.254, 16.552], [-2.126, 5.958, 15.503], [-0.891, 5.268, 14.914], [3.332, 2.116, 17.563], [-1.465, 4.196, 13.883], [-0.146, 4.405, 15.924], [2.097, 2.807, 16.974], [-0.574, 3.019, 18.429], [2.758, 1.045, 18.593], [0.962, 4.495, 17.794]], "layer": [0, 0, 0, 0, 0, 0, 0, 0, 0, 0, 0, 0, 1, 1, 1, 1, 1, 1, 1, 1, 1, 1, 1, 1]}, "structure": {"lattice_angstrom": [[4.599, -0.0919, 0.0], [-3.6289, 6.0905, 0.0], [0.0, 0.0, 25.92]], "symbols": ["Sn", "O", "O", "O", "P", "P", "F", "O", "O", "F", "O", "Sn", "Sn", "O", "O", "O", "P", "P", "F", "O", "O", "O", "F", "Sn"], "positions_angstrom": [[0.591, 4.608, 11.314], [1.726, 4.815, 9.505], [3.197, 0.235, 10.488], [1.134, 0.061, 11.991], [-2.104, 4.049, 8.521], [2.0, 0.939, 11.11], [-1.52, 5.088, 7.51], [1.663, 3.016, 7.678], [-0.886, 3.381, 9.157], [2.617, 2.001, 12.079], [1.233, 1.79, 10.12], [0.114, 1.649, 8.328], [0.379, 1.391, 14.607], [-0.164, 5.938, 13.929], [-0.755, 1.184, 16.416], [-2.227, 5.763, 15.433], [-1.03, 5.06, 14.811], [3.074, 1.949, 17.399], [-1.647, 3.997, 13.842], [-0.263, 4.209, 15.8], [1.856, 2.617, 16.764], [-0.693, 2.983, 18.243], [2.49, 0.911, 18.411], [0.856, 4.349, 17.593]], "layer": [0, 0, 0, 0, 0, 0, 0, 0, 0, 0, 0, 0, 1, 1, 1, 1, 1, 1, 1, 1, 1, 1, 1, 1]}, "run_times": ["r²SCAN+rVV10 relaxation of the lattice in the DFT code, 2 runs (24 atoms): 678 to 791 s each on 16 vCPUs (AMD EPYC).", "r²SCAN+rVV10 relaxation, 3 runs (12 to 24 atoms): 88 to 349 s each on 16 vCPUs (AMD EPYC).", "r²SCAN+rVV10 single points, 21 runs (24 atoms): 321 to 1,843 s each on 16 vCPUs (AMD EPYC, Intel Xeon).", "r²SCAN+rVV10 band edges, 4 runs (12 to 24 atoms): 13 to 62 s each on 16 vCPUs (AMD EPYC, Intel Xeon).", "r²SCAN spin–orbit band edges (12 atoms): 191 s on 16 vCPUs (Intel Xeon).", "HSE06 band edges, 2 runs (12 to 24 atoms): 333 to 1,401 s each on 16 vCPUs (AMD EPYC, Intel Xeon).", "r²SCAN spin–orbit band edges (24 atoms): 249 s on 60 vCPUs (AMD EPYC)."]}